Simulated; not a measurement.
{"formula": "Li4WO5", "space_group": "P-1", "property": "point defect", "of": {"defect": "Nb on W's site"}, "method": {"name": "HSE06 supercell at one k-point, with the atoms held where r²SCAN left them after a search in PBEsol, and corrected for its size", "program": "VASP 6.6.1, with our DFT code for the band gap and the permittivities, and pydefect 0.10.1 for the correction", "known_error": "Only two deep acceptors' levels were checked, which were 0.06 and 0.13 eV deeper than measured; it binds localised holes less deeply than our study in r²SCAN, by up to 2 eV in the widest gaps."}, "notes": ["Charges from +3 to −1 were calculated, in a supercell of 100 atoms whose images lie 10.1 Å apart. There, at one mean-value k-point, away from Γ, VASP relaxed 17 defect structures with PBEsol, and then, with r²SCAN, the best at each charge that the defect held. A relaxation stops, often at its first step in the second functional, once it is predicted to gain under 4 meV more in the first or 8 meV in the second, and that gain is counted. One that runs out of steps may have up to 50 meV left. The size correction (after Kumagai and Oba) uses a static permittivity of 15 to 23 by axis.", "Where Nb has a partly filled d or f shell, its levels are less sure, since its structures and spins come from semilocal functionals, and a hybrid too can misplace such a shell.", "Only the nearest neighbours are listed, so longer bonds may be left out.", "In such a compound of W, HSE06's gap may be too wide as well as too narrow, and the levels' depths err with it.", "The remaining notes are on the crystal's structure and ground state.", "In a wide-gap oxide of Ti, V, Nb, Ta, Mo or W, the gap in r²SCAN is typically 0 to 15% below the measured edge of absorption, by our tests."], "caution": "Some of these results are doubtful; see the notes after them.", "values": {"host_band_gap_eV": 5.06, "stable_charges": null, "transition_levels": [{"charges": "+2/0", "above_valence_band_eV": null, "below_conduction_band_eV": null}, {"charges": "0/-1", "above_valence_band_eV": 1.01, "below_conduction_band_eV": 4.05}]}, "structure": {"cell": {"a": 5.059, "b": 5.094, "c": 7.703, "alpha": 108.5, "beta": 101.8, "gamma": 101.29}, "sites": [["Li", "1a", 0, 0, 0], ["Li", "1f", 0.5, 0, 0.5], ["Li", "2i", 0.0703, 0.1929, 0.6977], ["Li", "2i", 0.1945, 0.3846, 0.3893], ["Li", "2i", 0.2788, 0.5965, 0.0982], ["W", "2i", 0.3917, 0.7795, 0.7821], ["O", "2i", 0.0737, 0.6094, 0.8451], ["O", "2i", 0.1663, 0.8118, 0.5722], ["O", "2i", 0.2779, 0.0107, 0.249], ["O", "2i", 0.3684, 0.1752, 0.9583], ["O", "2i", 0.4494, 0.4313, 0.664]], "relaxed_in": "r²SCAN", "starting_structure": "a calculated one from the Open Quantum Materials Database"}, "ground_state": {"method": "r²SCAN", "program": "our DFT code", "energy_above_hull_meV_per_atom": 0, "magnetic_order": "none"}, "notes_on_the_results": {"notes": ["VASP then ran HSE06 on five of the defect's structures and on the perfect cell, with the atoms held. Those are the states that were stable in r²SCAN or might become so, with any other spin that lay lowest in PBEsol but that neither of the two could hold, and the hybrid hasn't tested any other charge. The valence-band top is the perfect cell's highest level, moved by r²SCAN's step from its k-point to the true top, and the gap of 5.1 eV is HSE06's by our DFT code. These values leave out spin–orbit coupling, which narrows the ground state's gap by 0.07 eV.", "The study in r²SCAN has these doubts. The closed shell at a charge of +1 came out unstable beside a stable open one, from whose structure it wasn't started. So a lower form or spin of it may have been missed, and its energy and levels aren't settled. By this method a hole also traps itself in the perfect crystal, by 0.96 eV, so no more than the rest of its depth binds it to the defect. The hybrid ran only on its structures, so a level beside a charge of +1 isn't settled here either.", "As the Fermi level rises through the gap, the defect's charge seems to go from +2 to 0, then −1. (+2/0) isn't settled, and came out 0.75 eV above the valence-band top and 4.31 eV below the conduction-band bottom. It takes more than one electron at once (negative U), and there the charge +1 lies 0.16 eV higher. (0/−1) lies 1.01 eV above the valence-band top and 4.05 eV below the conduction-band bottom.", "Counting from the valence-band top, the study from r²SCAN's energies, in the same gap, has (+2/0) unsettled at 0.43 eV; (0/−1) at 1.45 eV. That study's energy at a charge of 0 isn't plain r²SCAN's, whose self-interaction tends to spread a carrier. The trapped hole's energy is taken from its orbital, as calculated in the same structure without that carrier. Not all of that study's levels are settled.", "At a charge of −1, it has 6 O at 1.92 to 2.18 Å, where W had 6 O at 1.83 to 2.08 Å. At a charge of 0, with one unpaired electron and 71% of the atoms' spin on one O, it has 6 O at 1.88 to 2.18 Å, where W had 6 O at 1.83 to 2.08 Å. At a charge of +2, with one unpaired electron and 82% of the atoms' spin on two O, it has 5 O at 1.89 to 2.11 Å, where W had 6 O at 1.83 to 2.08 Å (of which 1 O is now 2.38 Å away), and lies 0.5 Å off the site, and one O atom has moved 1.8 Å off its site, and two O have formed a bond of 1.34 Å.", "At a charge of +2, HSE06 leaves a force of 0.8 eV/Å, net of any in the perfect cell, on an atom, so that state might gain up to some tenths of an eV by relaxing. With self-interaction taken out, the study in r²SCAN traps a hole 1.45 eV from the valence-band top, at a charge of 0. Methods can differ by half an eV or more on such a carrier, even on one structure.", "The remaining notes are on the crystal's structure and ground state.", "Learned potentials relaxed some other structures of this formula and put them higher, and DFT didn't calculate them, so one may still be lower."]}, "run_times": {"this_property": ["Our DFT code, r²SCAN single point (20 atoms, 72 k-points): 14 s on 4 vCPUs (AMD EPYC).", "Our DFT code, HSE06 single point with band energies (20 atoms, 40 k-points, bands at 7 k-points): 95 s on 16 vCPUs (AMD EPYC).", "Our DFT code, r²SCAN single point with band energies (20 atoms, 120 k-points, bands at 4 k-points): 5 s on 16 vCPUs (AMD EPYC).", "Our DFT code, r²SCAN DFPT Γ-point phonons, permittivity and Born charges with their ground state (20 atoms, 72 k-points, further k-points of its own for the field's response): 46 s on 16 vCPUs (AMD EPYC).", "pydefect, finite-size charge corrections, 30 runs: 2 to 4 s each on 4 vCPUs, summing to 66 s.", "Its runs, timed or not, include those on the perfect crystal, and the semilocal search for the defect's structures."]}}